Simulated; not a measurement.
{"formula": "PdF4", "space_group": "P2/c", "property": "relaxed structure and formation energy", "method": {"name": "r²SCAN+rVV10", "program": "dft", "known_error": "On crystals of molecules or chains in our tests, it missed measured formation enthalpies by 0.07 eV per atom and volumes by 3% on average; but in 131 F-rich crystals, r²SCAN+rVV10, mostly without a U, made every volume smaller than the measured one, by 6% on average. Its competing phases and elements may have used any of our builds. Put on one zero, their energies agreed within 0.13 meV per atom in nine of ten, but about one magnetic run in fifty ended in another state."}, "notes": ["A learned potential took the relaxation's first steps, and DFT finished it. No distortion of lower symmetry was looked for, except any that an order of spins or orbitals brings, so the crystal may be unstable against one.", "The hull is built from a list of measured and predicted phases of these elements, in the same method. Most of those were relaxed by a learned potential and then loosely by DFT, which in a few left the potential's cell as it was.", "In our tests the cohesive energies of 22 transition metals missed by 0.4 eV per atom on average, and a compound carries its elements' errors in proportion.", "A label such as F1 counts that element's sites, in the structure's order.", "The formation energy is relative to fcc Pd (ferromagnetic in r²SCAN+rVV10, unlike the real metal; the moments lower that metal by about 10 meV per Pd atom) and F₂ molecules.", "In our tests on compounds of Rh, Ir, Pd, Pt or Au with oxygen or a halogen, the gap in r²SCAN+rVV10 was typically 30 to 50% narrower than HSE06's, which may itself be too wide."], "structure": {"cell": {"a": 4.567, "b": 5.453, "c": 5.254, "beta": 92.02}, "sites": [["Pd", "2e", 0, 0.1366, 0.25], ["F", "4g", 0.2324, 0.1222, 0.5679], ["F", "4g", 0.2369, 0.3652, 0.0996]], "relaxed_in": "r²SCAN+rVV10", "before_relaxation": {"source": "a calculated one from the Alexandria database", "space_group": "P2/c", "cell": {"a": 4.806, "b": 5.709, "c": 5.414, "beta": 92.5}, "sites": [["Pd", "2e", 0, 0.1319, 0.25], ["F", "4g", 0.2229, 0.1189, 0.5676], ["F", "4g", 0.2307, 0.3548, 0.1042]]}}, "values": {"formation_energy_eV_per_atom": -1.329, "energy_above_hull_meV_per_atom": 60, "cohesive_energy_eV_per_atom": 2.93, "band_gap_eV": 1.34, "gap_is_direct": false, "least_direct_gap_eV": 1.54, "density_g_per_cm3": 4.63, "volume_Å3_per_atom": 13.08, "magnetic_order": "none", "dimensions_of_bonding": 1, "is_polar": false, "nearest_neighbours_Å": {"Pd–F": 1.85}, "neighbours": {"Pd": "6 F (2 at 1.85, 2 at 1.95 and 2 at 2.03 Å) [PdF₆ octahedron, angles 81 to 96°]", "F1": "2 Pd at 1.95 and 2.03 Å (99° apart)", "F2": "1 Pd at 1.85 Å"}, "shortest_distances_of_other_pairs_Å": {"Pd–Pd": 3.02}, "lowest_mixture_of_other_formulas": [{"formula": "PdF5", "space_group": "C2/c", "share_of_atoms": 0.6, "formation_energy_eV_per_atom": -1.139, "structure_is_from": "Alexandria"}, {"formula": "PdF3", "space_group": "R-3", "share_of_atoms": 0.4, "formation_energy_eV_per_atom": -1.502, "structure_is_from": "our own calculations"}], "energy_above_that_mixture_meV_per_atom": -45}, "measured": ["Measured on PdF4 (Fdd2): volume 12.57 Å³/atom (diffraction)."], "notes_on_the_results": {"notes": ["Through its 6 F, Pd shares edges with 2 Pd.", "The strongest bonds, judged by their lengths, form chains, and the shortest contact between those is F–F at 2.79 Å.", "The crystal lies 60 meV per atom above another structure of this formula, one from the Materials Project in space group I4_1md. That structure has a formation energy of −1.389 eV per atom and 12.2 Å³ per atom, and is listed with 10 atoms in its primitive cell. On its own mesh of k-points, that structure's gap is 1.3 eV in r²SCAN+rVV10. The Materials Project or the COD lists a sample in that space group.", "No moments survive from a start with parallel spins.", "The band gap is indirect, from the zone-boundary point k = (0.5, 0.5, 0) to a point near k = (0.27, 0, −0.19). The least direct gap lies at a point near k = (0.44, 0.5, −0.25). Here k is in the reciprocal axes of the conventional cell."]}, "run_times": {"relaxation_and_ground_state": ["The learned potential PET-MAD, first guess at the structure, which DFT may not use (10 atoms): 15 s on 4 vCPUs (AMD EPYC).", "r²SCAN+rVV10 single point (10 atoms, 72 k-points, spin-polarised): 12 s on 4 vCPUs (Intel Xeon).", "r²SCAN+rVV10 relaxation, 2 runs (10 atoms): 4 s (280 k-points, 2 steps) and 15 s (72 k-points, 10 steps) on 16 vCPUs.", "r²SCAN+rVV10 single point with band energies (10 atoms, 72 k-points, bands at 128 k-points): 4 s on 16 vCPUs (AMD EPYC).", "r²SCAN+rVV10 single point with band energies, 2 runs (10 atoms, 72 k-points): 10 s (bands at 27 k-points) and 10 s (bands at 11 k-points) on 4 vCPUs (Intel Xeon).", "Together these used 9.3 vCPU-minutes."]}}